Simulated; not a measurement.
{"title": "The binding of Ag–F pairs in Cu", "host": {"structure": "face-centred cubic", "space_group": "Fm-3m (225)", "sites_in_the_supercell": 108, "its_shortest_side_Å": 10.7}, "method": "Plane-wave PAW DFT in VASP 6.6.1, at 0 K and with no zero-point energy, in one periodic supercell of the ideal crystal. The learned potential PET-MAD proposed starts, and r²SCAN relaxed them. PBEsol and RPBE are single points on those structures, scaled to each one's own volume, and might themselves prefer others. All three share r²SCAN's corrections for a denser k-mesh and for elastic images. Relaxations were at a fixed lattice, at 420 eV on a 2×2×2 shifted mesh. The pairs' began shaken, and any symmetry that they nearly ended with was then made exact. The guests' values are from final single points at 500 eV, on a 4×4×4 shifted mesh, with Gaussian smearing of 0.2 eV extrapolated to none. The denser mesh is 6×6×6 shifted, with r²SCAN's density held, so VASP warns of its stress and forces, which aren't used. The potential relaxed 27 placings of the pair, and r²SCAN 5 of those: the nearest few, and the potential's lowest. So a lower form, or a bound one further apart, can have been missed. Of the forms that the potential's lowest led to, 1 lay over 0.12 eV above r²SCAN's lowest at the relaxations' settings, and went no further. Sites are compared without the correction for images, with a replaced atom going to the bulk. No run with a guest had spin.", "definitions": "A binding energy is the total energy of the two lone guests' cells, less that of the pair's cell and the perfect one, so it's positive where they attract. It's corrected for each cell's elastic energy with its periodic images, by point dipoles in an anisotropic continuum, from r²SCAN's stresses and stiffness in all three methods. Each guest is on the site that r²SCAN found lowest for it alone, of those listed as tried, and may shift in a pair. Only the lowest place of each sort is given, and another, such as a second kind of void, can lie within 0.03 eV. The host lacks only the atoms that the guests replace. No further vacancy, antisite or third guest takes part, and nothing precipitates, though any of those may lie far lower. Spins are collinear, with no spin–orbit coupling. A relaxation volume is that by which the free crystal would swell, and a moment is that in the atom's own sphere. A guest's neighbours are the host's atoms up to 0.35 Å beyond its nearest. A lone guest's offset of under 0.1 Å from its site may only be left from a shaken start.", "lab_check": "Pairs of two substitutional guests narrowly missed one of our marks against measurements. For five first-neighbour pairs of In in Cu and Ag, measured by perturbed angular correlation (tabulated by Baumvol et al., Phys. Rev. B 22, 5115), r²SCAN's mean error is 0.032 eV, or 29% of their mean binding, where the mark was 30%. But its mean error in their differences is 78% of the mean difference, where the mark was 70%. The sign is right in those five, and in five of six others of In in Ag (measured by Sternik and Królas). The sixth, In–Mn, attracts in the lab, while r²SCAN finds next to no binding. No other host, and no non-metal guest, was checked.", "known_errors": "The cell's size is probably the largest error. Going from 108 to 256 atoms moved r²SCAN's binding energy of the closest pair by 0.004 eV (2%) for Al–Al in Cu and 0.005 (10%) for Cu–Cu in Al, but by 0.08 (48%) for Ti–O in Al, whose greatest fell by 0.06 (60%). So one of under about 0.1 eV may be the cell's, even where the methods agree. Relaxing at the coarser settings can leave 0.02 eV, which is 20% of a weak binding of 0.1 eV. In five cases, denser meshes moved r²SCAN's by up to 0.024 eV (at most 14% of a case's largest), and the other two methods', with the shared correction, by up to 0.04 (at most 42%). In two, a higher cutoff with harder datasets moved them by up to 0.008 eV (5%). Those tests moved a lone guest's relaxation volume by up to 1.3 Å³ (20%). A harder search with the same potential, from another seed, found no lower pair in 6 of 6 cases. All these tests were in Al or Cu, but for one of the self-consistent mesh in Mo. Halving the smearing moves a binding energy by 0.005 eV on average (5% of a weak one), and by up to 0.025. No second code has repeated these values.", "host's_volume_per_atom_Å³": {"r²SCAN": 11.39, "PBEsol": 11.31, "RPBE": 12.41}, "lone_guests_in_r²SCAN": {"Ag": {"site": "in place of Cu", "neighbours_Å": "12 Cu at 2.59", "off_its_site_Å": 0.0, "Bader_charge": -0.17, "relaxation_volume_Å³": 6.6, "principal_elastic_dipoles_eV": [6.7, 6.7, 6.7]}, "F": {"site": "in place of Cu", "other_sites_tried_eV_above_it": {"between the sites": 0.93}, "neighbours_Å": "1 Cu at 2.26, 2 Cu at 2.35, 1 Cu at 2.45, 2 Cu at 2.49", "off_its_site_Å": 0.36, "Bader_charge": -0.75, "relaxation_volume_Å³": 0.9, "principal_elastic_dipoles_eV": [0.8, 0.9, 1.0]}}, "pairs": [{"distance_Å": 2.8, "binding_energy_eV": {"r²SCAN": 0.19, "PBEsol": 0.159, "RPBE": 0.146}, "of_which_the_corrections_eV": {"for_images": 0.002, "to_the_densest_mesh": -0.002}, "r²SCAN": {"their_sites'_distance_Å": 2.53, "shared_neighbours": 0, "change_in_relaxation_volume_Å³": -0.4, "host's_largest_move_Å": 0.12, "Ag": {"neighbours_Å": "4 Cu at 2.58, 2 Cu at 2.59, 4 Cu at 2.62, 1 Cu at 2.67", "off_its_site_Å": 0.11, "Bader_charge": -0.1}, "F": {"neighbours_Å": "1 Cu at 2.22, 1 Cu at 2.30, 1 Cu at 2.38, 1 Cu at 2.44, 2 Cu at 2.52", "off_its_site_Å": 0.4, "Bader_charge": -0.75}}}, {"distance_Å": 2.82, "binding_energy_eV": {"r²SCAN": 0.191, "PBEsol": 0.15, "RPBE": 0.142}, "of_which_the_corrections_eV": {"for_images": 0.003, "to_the_densest_mesh": -0.001}, "r²SCAN": {"their_sites'_distance_Å": 2.53, "shared_neighbours": 0, "change_in_relaxation_volume_Å³": -0.1, "host's_largest_move_Å": 0.13, "Ag": {"neighbours_Å": "2 Cu at 2.57, 1 Cu at 2.58, 3 Cu at 2.59, 1 Cu at 2.62, 3 Cu at 2.63, 1 Cu at 2.67", "off_its_site_Å": 0.11, "Bader_charge": -0.1}, "F": {"neighbours_Å": "2 Cu at 2.23, 1 Cu at 2.30, 1 Cu at 2.32, 1 Cu at 2.54", "off_its_site_Å": 0.49, "Bader_charge": -0.75}}}, {"distance_Å": 3.02, "binding_energy_eV": {"r²SCAN": 0.038, "PBEsol": 0.009, "RPBE": 0.021}, "of_which_the_corrections_eV": {"for_images": 0.005, "to_the_densest_mesh": 0.0}, "r²SCAN": {"their_sites'_distance_Å": 3.57, "shared_neighbours": 4, "change_in_relaxation_volume_Å³": 0.6, "host's_largest_move_Å": 0.12, "Ag": {"neighbours_Å": "8 Cu at 2.59, 4 Cu at 2.62", "off_its_site_Å": 0.01, "Bader_charge": -0.18}, "F": {"neighbours_Å": "1 Cu at 2.21, 2 Cu at 2.25, 1 Cu at 2.28", "off_its_site_Å": 0.57, "Bader_charge": -0.75}}}, {"distance_Å": 4.14, "binding_energy_eV": {"r²SCAN": 0.003, "PBEsol": -0.001, "RPBE": -0.002}, "of_which_the_corrections_eV": {"for_images": 0.002, "to_the_densest_mesh": -0.001}, "r²SCAN": {"their_sites'_distance_Å": 4.37, "shared_neighbours": 2, "change_in_relaxation_volume_Å³": -0.1, "host's_largest_move_Å": 0.08, "Ag": {"neighbours_Å": "2 Cu at 2.58, 8 Cu at 2.59, 2 Cu at 2.60", "off_its_site_Å": 0.01, "Bader_charge": -0.17}, "F": {"neighbours_Å": "1 Cu at 2.21, 1 Cu at 2.31, 1 Cu at 2.35, 1 Cu at 2.41, 1 Cu at 2.45, 1 Cu at 2.52", "off_its_site_Å": 0.41, "Bader_charge": -0.75}}}], "greatest_binding_energy_of_these_eV": {"r²SCAN": 0.191, "PBEsol": 0.159, "RPBE": 0.146}, "the_methods'_agreement": {"r²SCAN's_lowest_form_within_0.15_Å_of_the_closest": "attracts in r²SCAN, PBEsol and RPBE", "each_method's_lowest_form": "attracts in r²SCAN, PBEsol and RPBE", "methods_that_prefer_another_form_than_r²SCAN's_by_over_0.02_eV": "none"}, "pairing_constant": {"about": "The number of pairs over the product of the lone guests' numbers, all three counted per host atom, in a dilute solution at equilibrium. It's summed over the listed forms that bind, each by its number of orientations, and has no vibrational or magnetic entropy, so it's good only to an order of magnitude at best. It's less sure where a lone guest rattles on its site, as F does in Cu, whose 24 orientations could as well count as one. The guests may not move fast enough to reach it.", "log10_at_100_°C": {"r²SCAN": 2.8, "PBEsol": 2.2, "RPBE": 2.1}, "log10_at_400_°C": {"r²SCAN": 1.6, "PBEsol": 1.3, "RPBE": 1.3}}, "atoms_near_r²SCAN's_lowest_pair_Å": "Ag 0.00 0.00 0.00; F -2.20 1.76 -0.06; Cu -3.54 1.70 -1.85; Cu -3.53 3.54 0.00; Cu -3.52 -0.13 0.01; Cu -3.52 1.70 1.84; Cu -1.70 3.52 -1.82; Cu 0.10 1.76 1.88; Cu 0.11 1.76 -1.88; Cu 1.90 1.75 0.00; Cu -1.76 -0.12 1.89; Cu -1.76 -0.13 -1.90; Cu -1.75 -1.91 0.00; Cu -1.70 3.52 1.82; Cu 1.89 -0.07 1.82; Cu 1.89 -0.08 -1.82; Cu 0.07 -1.89 1.82; Cu 0.07 -1.90 -1.82; Cu 1.88 -1.89 0.00; Cu 0.09 3.48 0.00; Cu -5.31 1.70 0.00", "run_times": ["a reference's energy against its size, by r²SCAN in VASP (1 atoms): 138 s on 32 vCPUs (AMD EPYC).", "a reference's energy against its size, by PBEsol in VASP (1 atoms): 50 s on 32 vCPUs (AMD EPYC).", "a reference's energy against its size, by RPBE in VASP (1 atoms): 55 s on 32 vCPUs (AMD EPYC).", "a relaxation by r²SCAN at the quick settings, in VASP, 11 runs (108 to 109 atoms): 539 to 4,464 s each on 32 vCPUs (AMD EPYC, Intel Xeon).", "the strained host, for its stiffness, by r²SCAN in VASP, 6 runs (1 atoms): 391 to 592 s each on 32 vCPUs (AMD EPYC).", "tests of the perfect cell for a distortion and a moment, by r²SCAN in VASP (108 atoms): 4,659 s on 32 vCPUs (AMD EPYC).", "a single point by r²SCAN at the final settings, and on a denser mesh with its density held, in VASP, 10 runs (108 to 109 atoms): 1,331 to 14,809 s each on 32 vCPUs (AMD EPYC, Intel Xeon).", "a search with the learned potential PET-MAD, 6 runs: 43 to 126 s each on 8 vCPUs (AMD EPYC, Intel Xeon).", "a single point by PBEsol at the final settings, in VASP, 7 runs (108 atoms): 366 to 4,820 s each on 32 vCPUs (AMD EPYC, Intel Xeon).", "a single point by RPBE at the final settings, in VASP, 7 runs (108 atoms): 449 to 4,881 s each on 32 vCPUs (AMD EPYC, Intel Xeon)."]}